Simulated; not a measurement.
{"material": "amorphous SiO₂/largely crystalline HfO₂ with an oxide layer of 75% Be and 25% Ta", "family": "dipole layers between amorphous silica and largely crystalline hafnia", "design": {"dopant": "Be", "codopant": "Ta", "share": 25}, "added_cations_1e14_per_cm2": {"Be": 5.44, "Ta": 1.81}, "method": "Learned potentials made this structure. NEP89 quenched the two films, and PET-MAD relaxed them, and then, with every mass set to 25 u, melted the middle of the stack at 5000 K, held it at 3200 K for 4.5 ps, cooled it to 1400 K in 9 ps and then to 100 K, and relaxed it. r²SCAN at 500 eV (PAW, Γ point, dipole correction) then relaxed it for up to 12 steps, towards 0.12 eV/Å. Atoms tagged 0 stayed where the potentials put them, and those tagged 2 moved as one body. The undoped stacks' and crystalline oxides' values were calculated beforehand in the DFT code, with the same PAW files. A threshold shift is the vacuum step of a blank, which is the same stack with a layer of HfO₂, less this stack's.", "check_against_measurements": "This method missed its check: for six elements, differences between mean shifts were 0.32 V off, where 0.25 was allowed and predicting no change gives 0.44. That supports a large change's direction, and not its size. The other quantities are unchecked. No measured shift was compared for Be.", "limits": "There is no silicon channel, gate metal or fixed charge, and the layer was put at the interface by hand. The potentials have no explicit long-range electrostatics. PET-MAD's energies favour large dipoles more than r²SCAN's do, so it probably exaggerates differences between layers. The slab's free faces can set its gap. The melt's height is fixed by an assumed volume for each oxide, which the added thickness mostly repeats.", "note": "This is one small glass. Its step scatters from glass to glass by 0.6 to 1.2 V, depending on the layer, so only the mean of many is a prediction. A state's shares are as the DFT code divides it among the atoms, and another division would give other shares.", "zero_of_the_shifts": "The blank only adds HfO₂ to HfO₂, which should shift nothing, yet its vacuum step lies 0.26 ± 0.05 V from that of the stack with no layer, for an unknown cause. So the zero of these shifts is unsure by about that much, and those from the blank were mostly more negative than the measured ones.", "threshold_shift_of_all_cells_V": {"mean": 0.172, "standard_error": 0.075, "cells": 128, "mean_from_the_stack_with_no_layer": 0.437}, "r2SCAN": {"vacuum_step_hafnia_less_silica_eV": -3.073, "slab_gap_eV": 2.735, "highest_filled_state_shares": {"O": 0.95, "Si": 0.03, "Hf": 0.0, "Ta": 0.0, "Be": 0.02}, "lowest_empty_state_shares": {"O": 0.34, "Si": 0.0, "Hf": 0.15, "Ta": 0.5, "Be": 0.02}, "threshold_shift_V": 1.456, "largest_force_left_eV_per_angstrom": 0.109, "dopants": {"Be": {"effective_coordination_number": 3.0, "oxygen_bond_angstrom": 1.568, "share_of_its_oxygens_on_Si": 0.33, "share_of_its_oxygens_on_Hf": 0.67}, "Ta": {"effective_coordination_number": 5.63, "oxygen_bond_angstrom": 1.986, "share_of_its_oxygens_on_Si": 0.17, "share_of_its_oxygens_on_Hf": 0.75}}, "Si_O_Si_bridges": 41, "oxygens_on_one_Si": 14, "O_O_bonds": 0}, "structure_from_the_learned_potentials": {"cell_angstrom": [10.5, 10.5, 28.0], "elements": "O O O O Si O Si O O O O O Si O O Si Si Si O Si Si O O O Si O Si O O Si O O O Si O O O O O Si Si O O Si O O O O O Si Si O O O O O O Si Si O Si O O O Si Si O O Si O O Si O O Hf Hf O O O O O O O O O Hf Hf O Hf O Hf Hf Hf Hf O O Hf O Hf O O O O O O O O Hf Hf O Hf Hf Hf O O O Hf O O O O O O Hf O Hf O O O O O O Hf Hf O O O Hf O O O O Hf Hf O O O O Ta Be Be O Be O O Be O O Be O Be Ta O", "tags": "1011000011011110101110010000111011011111000100010111010000001110010100101121121211222112121112222122121112122222112222212112111112122121111222121111111111111111111", "positions_angstrom": [[4.795, 7.086, 10.844], [8.443, 6.073, 7.856], [5.909, 4.931, 11.842], [5.179, 10.328, 12.061], [9.724, 2.888, 8.337], [2.887, 0.908, 8.042], [4.263, 3.494, 7.009], [10.034, 6.24, 5.846], [1.029, 9.363, 9.969], [2.556, 1.314, 10.43], [4.219, 4.968, 6.343], [10.076, 6.615, 10.321], [3.628, 1.706, 9.26], [5.469, 5.169, 9.279], [1.195, 6.295, 12.305], [7.697, 0.242, 5.867], [5.204, 0.389, 15.109], [8.454, 5.959, 6.223], [7.336, 1.08, 11.352], [2.429, 5.293, 11.918], [6.566, 4.733, 10.382], [3.634, 6.554, 8.204], [2.22, 6.694, 6.04], [1.471, 1.506, 14.279], [1.938, 1.7, 6.955], [7.77, 4.581, 5.632], [6.352, 8.117, 6.126], [4.83, 7.526, 5.982], [7.865, 5.669, 10.285], [5.99, 0.312, 10.8], [0.367, 3.82, 14.242], [3.028, 2.708, 6.253], [8.921, 8.817, 9.047], [9.14, 5.709, 9.3], [8.655, 2.882, 7.15], [9.229, 1.902, 9.532], [2.902, 5.418, 10.37], [2.982, 4.719, 15.568], [1.924, 3.762, 12.09], [8.25, 2.276, 10.79], [7.491, 9.409, 8.51], [9.236, 10.458, 5.423], [0.541, 7.594, 7.941], [1.707, 10.475, 10.994], [6.641, 9.567, 5.394], [3.904, 3.24, 8.602], [10.012, 4.357, 8.972], [6.612, 9.684, 9.818], [6.643, 8.289, 7.709], [4.186, 6.11, 9.651], [9.84, 9.146, 13.796], [2.62, 9.706, 12.04], [7.672, 0.173, 7.501], [0.487, 0.736, 11.723], [0.144, 10.117, 7.708], [0.609, 8.67, 5.54], [5.844, 3.1, 6.838], [0.024, 8.908, 8.789], [0.727, 7.261, 6.34], [7.322, 1.73, 5.315], [10.194, 6.785, 11.95], [3.802, 10.212, 14.469], [7.129, 3.262, 10.135], [1.306, 0.767, 5.783], [0.179, 10.134, 6.078], [5.144, 6.32, 12.28], [0.671, 2.4, 7.756], [9.854, 8.312, 12.394], [3.73, 6.478, 6.607], [7.495, 7.1, 5.58], [5.077, 1.226, 9.779], [7.357, 3.101, 6.221], [7.385, 5.484, 18.828], [7.326, 1.885, 18.604], [7.268, 7.097, 22.257], [1.754, 3.109, 15.544], [2.724, 1.416, 16.427], [8.415, 1.848, 22.685], [5.148, 1.999, 14.806], [8.742, 3.599, 20.872], [0.202, 3.008, 16.841], [4.815, 5.314, 19.003], [3.165, 5.344, 22.683], [0.768, 3.595, 20.679], [0.728, 8.847, 22.638], [8.897, 1.846, 17.134], [6.525, 3.28, 15.376], [8.417, 8.846, 22.685], [6.358, 3.707, 18.628], [6.016, 3.6, 20.672], [3.492, 0.394, 18.099], [1.0, 3.143, 18.717], [9.362, 9.005, 17.187], [7.268, 3.597, 22.259], [3.171, 8.851, 22.682], [5.975, 8.849, 22.626], [4.607, 8.85, 21.152], [0.153, 0.024, 16.456], [9.859, 8.848, 21.163], [3.17, 1.848, 22.681], [8.044, 0.042, 17.121], [3.487, 3.597, 20.864], [9.18, 0.088, 13.766], [6.116, 7.142, 13.291], [7.414, 8.676, 18.57], [3.491, 7.098, 20.872], [2.642, 9.284, 16.93], [4.607, 1.849, 21.152], [7.27, 0.096, 22.258], [0.726, 1.849, 22.64], [9.858, 1.848, 21.164], [2.02, 3.596, 22.262], [6.466, 0.01, 18.514], [10.131, 7.173, 17.606], [8.74, 7.101, 20.867], [5.97, 5.348, 22.629], [2.02, 7.097, 22.263], [6.017, 7.096, 20.67], [0.769, 7.1, 20.678], [5.306, 4.039, 16.903], [3.49, 0.1, 20.865], [10.448, 5.076, 18.816], [5.206, 0.215, 16.807], [2.025, 0.097, 22.264], [2.648, 3.85, 17.978], [6.15, 7.135, 18.414], [2.255, 6.597, 17.864], [7.901, 3.696, 17.088], [4.782, 1.687, 19.003], [0.723, 5.352, 22.63], [6.847, 4.863, 14.42], [8.413, 5.35, 22.682], [4.604, 5.347, 21.154], [7.676, 6.658, 14.487], [5.974, 1.85, 22.626], [4.746, 9.151, 18.94], [10.226, 9.442, 18.903], [8.889, 5.58, 17.353], [7.358, 6.836, 16.628], [8.743, 0.097, 20.872], [0.769, 0.096, 20.683], [6.018, 0.097, 20.672], [0.499, 2.475, 12.585], [9.854, 5.351, 21.158], [9.176, 2.937, 11.949], [9.266, 5.487, 15.442], [9.24, 5.935, 13.026], [4.518, 7.076, 17.071], [1.835, 10.393, 15.401], [3.125, 7.849, 17.362], [7.89, 0.536, 14.422], [0.926, 9.19, 14.296], [9.905, 5.004, 14.153], [3.689, 5.803, 12.852], [6.58, 10.279, 14.603], [0.499, 0.307, 19.141], [8.047, 1.942, 15.243], [9.048, 8.294, 14.993], [3.893, 10.021, 12.751], [9.964, 1.731, 19.025], [0.771, 6.491, 18.47], [3.679, 5.251, 17.232], [1.837, 1.232, 18.813]]}, "structure_after_r2SCAN": {"cell_angstrom": [10.5, 10.5, 28.0], "elements": "O O O O Si O Si O O O O O Si O O Si Si Si O Si Si O O O Si O Si O O Si O O O Si O O O O O Si Si O O Si O O O O O Si Si O O O O O O Si Si O Si O O O Si Si O O Si O O Si O O Hf Hf O O O O O O O O O Hf Hf O Hf O Hf Hf Hf Hf O O Hf O Hf O O O O O O O O Hf Hf O Hf Hf Hf O O O Hf O O O O O O Hf O Hf O O O O O O Hf Hf O O O Hf O O O O Hf Hf O O O O Ta Be Be O Be O O Be O O Be O Be Ta O", "tags": "1011000011011110101110010000111011011111000100010111010000001110010100101121121211222112121112222122121112122222112222212112111112122121111222121111111111111111111", "positions_angstrom": [[4.766, 7.133, 10.793], [8.443, 6.073, 7.856], [5.863, 4.979, 11.797], [5.169, 10.296, 12.057], [9.724, 2.888, 8.337], [2.887, 0.908, 8.042], [4.263, 3.494, 7.009], [10.034, 6.24, 5.846], [1.018, 9.362, 9.968], [2.489, 1.365, 10.417], [4.219, 4.968, 6.343], [10.082, 6.609, 10.277], [3.603, 1.721, 9.26], [5.466, 5.189, 9.253], [1.159, 6.326, 12.292], [7.697, 0.242, 5.867], [5.092, 0.366, 15.01], [8.454, 5.959, 6.223], [7.292, 1.121, 11.38], [2.412, 5.345, 11.909], [6.554, 4.75, 10.355], [3.634, 6.554, 8.204], [2.22, 6.694, 6.04], [1.38, 1.526, 14.194], [1.938, 1.7, 6.955], [7.77, 4.581, 5.632], [6.352, 8.117, 6.126], [4.83, 7.526, 5.982], [7.87, 5.663, 10.284], [5.971, 0.317, 10.801], [0.272, 3.813, 14.162], [3.028, 2.708, 6.253], [8.92, 8.817, 9.053], [9.135, 5.703, 9.281], [8.655, 2.882, 7.15], [9.209, 1.905, 9.53], [2.894, 5.437, 10.365], [2.86, 4.756, 15.348], [1.945, 3.806, 12.105], [8.215, 2.292, 10.769], [7.491, 9.409, 8.51], [9.236, 10.458, 5.423], [0.541, 7.594, 7.941], [1.668, 10.498, 10.965], [6.641, 9.567, 5.394], [3.904, 3.24, 8.602], [10.012, 4.357, 8.972], [6.618, 9.71, 9.82], [6.643, 8.289, 7.709], [4.176, 6.116, 9.632], [9.734, 9.153, 13.664], [2.592, 9.715, 11.986], [7.672, 0.173, 7.501], [0.44, 0.731, 11.712], [0.144, 10.117, 7.708], [0.609, 8.67, 5.54], [5.844, 3.1, 6.838], [0.024, 8.908, 8.789], [0.727, 7.261, 6.34], [7.322, 1.73, 5.315], [10.158, 6.782, 11.894], [3.699, 10.178, 14.385], [7.091, 3.27, 10.116], [1.306, 0.767, 5.783], [0.179, 10.134, 6.078], [5.103, 6.373, 12.221], [0.671, 2.4, 7.756], [9.746, 8.306, 12.282], [3.73, 6.478, 6.607], [7.495, 7.1, 5.58], [5.031, 1.227, 9.811], [7.357, 3.101, 6.221], [7.138, 5.461, 18.689], [7.116, 1.871, 18.458], [7.041, 7.091, 22.1], [1.636, 3.126, 15.482], [2.596, 1.394, 16.318], [8.189, 1.842, 22.527], [5.025, 1.966, 14.674], [8.515, 3.593, 20.714], [-0.016, 2.949, 16.702], [4.55, 5.272, 18.84], [2.938, 5.338, 22.525], [0.541, 3.589, 20.522], [0.502, 8.841, 22.48], [8.687, 1.845, 16.98], [6.372, 3.3, 15.217], [8.19, 8.84, 22.528], [6.117, 3.67, 18.468], [5.789, 3.594, 20.515], [3.299, 0.387, 17.975], [0.787, 3.118, 18.554], [9.245, 9.02, 16.997], [7.041, 3.592, 22.101], [2.944, 8.845, 22.524], [5.748, 8.843, 22.469], [4.38, 8.844, 20.994], [0.034, -0.02, 16.303], [9.632, 8.842, 21.005], [2.944, 1.842, 22.524], [7.894, 0.011, 17.016], [3.26, 3.592, 20.707], [9.039, 0.071, 13.66], [6.06, 7.22, 13.219], [7.186, 8.655, 18.478], [3.265, 7.092, 20.714], [2.484, 9.273, 16.801], [4.38, 1.844, 20.994], [7.044, 0.09, 22.101], [0.5, 1.843, 22.482], [9.632, 1.843, 21.006], [1.794, 3.59, 22.104], [6.294, -0.015, 18.378], [9.918, 7.166, 17.476], [8.513, 7.095, 20.709], [5.744, 5.343, 22.472], [1.794, 7.092, 22.105], [5.791, 7.09, 20.513], [0.543, 7.095, 20.521], [5.106, 4.036, 16.728], [3.264, 0.094, 20.708], [10.247, 5.063, 18.662], [5.053, 0.21, 16.702], [1.798, 0.091, 22.106], [2.361, 3.808, 17.614], [5.953, 7.13, 18.258], [2.052, 6.586, 17.692], [7.676, 3.684, 16.949], [4.564, 1.728, 18.858], [0.496, 5.346, 22.473], [6.739, 4.886, 14.296], [8.186, 5.344, 22.524], [4.378, 5.341, 20.996], [7.598, 6.67, 14.364], [5.748, 1.845, 22.468], [4.525, 9.134, 18.805], [10.032, 9.434, 18.762], [8.674, 5.574, 17.233], [7.197, 6.856, 16.494], [8.517, 0.092, 20.715], [0.542, 0.091, 20.525], [5.792, 0.091, 20.515], [0.491, 2.516, 12.483], [9.628, 5.345, 21.0], [9.15, 2.979, 11.908], [9.139, 5.432, 15.36], [9.185, 5.934, 12.953], [4.323, 7.077, 16.904], [1.733, 10.383, 15.239], [2.931, 7.839, 17.208], [7.738, 0.52, 14.278], [0.824, 9.198, 14.133], [9.791, 4.973, 14.065], [3.663, 5.884, 12.835], [6.466, 10.228, 14.543], [0.282, 0.309, 18.989], [7.866, 1.927, 15.102], [8.98, 8.278, 14.874], [3.86, 9.995, 12.687], [9.754, 1.72, 18.885], [0.567, 6.468, 18.27], [3.492, 5.259, 17.027], [1.63, 1.221, 18.672]]}, "run_times": ["melt and quench of 2 cells with the learned potential PET-MAD, 64 runs (163 atoms): 3,108 to 7,064 s each on 4 vCPUs (AMD EPYC).", "r²SCAN relaxation, 128 runs (163 atoms): 104 to 1,560 s each on 16 vCPUs (AMD EPYC, Intel Xeon).", "HSE06 single point, 4 runs (163 atoms): 369 to 661 s each on 16 vCPUs (AMD EPYC, Intel Xeon)."]}